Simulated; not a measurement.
{"formula": "Mg9Ag11Al4", "space_group": "Cmmm", "property": "orbital make-up of the electronic states", "method": {"name": "r²SCAN, with Löwdin's projections of the states", "program": "our DFT code", "known_error": "In our tests on 61 crystals, our DFT code and VASP agreed within 0.05 eV on a centre and 1 point on a share nine times in ten, but another choice of orbitals often changes a share by 10 to 60% of itself, and typically moves a centre by 0.1 eV, or by 0.3 for an early metal's d and 0.7 for a metal's p."}, "notes": ["Our DFT code projects the states on free atoms' orbitals, made orthogonal by Löwdin's method, and our own script averages over energy, so counts and shares are approximate.", "A shell's centre is the mean energy of the middle 80% of its filled states, over all its element's atoms, and its marks are the means around their 10% and 90% points. Its count includes its share of the bonds, so a formally empty shell has one too.", "Energies are from the Fermi level, and states are counted down to −12 eV, or −17 for Al 3p. A shell may have gaps between its marks, so its centre is a mean and needn't be a level. Weight in a distant band can pull a mark far out, and the centre too.", "Densities of states are of both spins, and are converged to about 5%, except beside narrow peaks and in dips. Those at the Fermi level are averaged over about 0.1 eV, so beside a steep edge they take in its tail."], "caution": "Some of these results are doubtful; see the notes after them.", "structure": {"cell": {"a": 13.613, "b": 20.669, "c": 3.045}, "sites": [["Mg", "2a", 0, 0, 0], ["Mg", "8p", 0.1117, 0.2356, 0], ["Mg", "8p", 0.1224, 0.4187, 0], ["Ag", "2c", 0.5, 0, 0.5], ["Ag", "4h", 0.2286, 0, 0.5], ["Ag", "4j", 0, 0.1253, 0.5], ["Ag", "4j", 0, 0.3295, 0.5], ["Ag", "8q", 0.2269, 0.322, 0.5], ["Al", "8p", 0.161, 0.0987, 0]], "relaxed_in": "r²SCAN", "starting_structure": "a calculated one from the Alexandria database"}, "values": {"filled_shells": {"Ag 4d": {"electrons_per_atom": 9.8, "centre_eV": -5.61, "lower_mark_eV": -6.4, "upper_mark_eV": -4.7}, "Al 3p": {"electrons_per_atom": 2.9, "centre_eV": -3.48, "lower_mark_eV": -6.9, "upper_mark_eV": -0.7}}, "states_at_the_fermi_level_per_eV_per_atom": 0.26, "mean_states_per_eV_per_atom_in_ranges_from_the_fermi_level": {"−1.5 to 0 eV": 0.3, "−0.3 to 0 eV": 0.27, "0 to 0.3 eV": 0.27, "0 to 1.5 eV": 0.26}, "shares_at_the_fermi_level_percent": {"Al 3p": 25, "Ag 4d": 6, "the rest": 69}, "states_at_the_fermi_level_per_eV_per_atom_of_its_element": {"Ag 4d": 0.035, "Al 3p": 0.39}}, "ground_state": {"method": "r²SCAN", "program": "our DFT code", "energy_above_hull_meV_per_atom": 52, "magnetic_order": "none"}, "notes_on_the_results": {"notes": ["Within 1.5 eV of the Fermi level the density of states, per eV and atom and averaged over about 0.1 eV, is highest (0.37) at +1.40 eV. Within 1.5 eV of the Fermi level it is lowest (0.21) at +0.50 eV.", "The rest of the states lies in shells that aren't named, such as most elements' outer s, or in no orbital, as between the atoms. At the Fermi level it is so large that the named shells are a poor description. Most metals' empty p shells aren't projected on, so their neighbours' counts and shares take in part of that weight."]}, "run_times": {"this_property": ["Our DFT code, r²SCAN single point with density of states (24 atoms, 108 k-points, 792-point k-mesh for the density of states): 70 s on 16 vCPUs (Intel Xeon)."]}}